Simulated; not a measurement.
{"formula": "Sr2VMoO6", "space_group": "Cmmm", "property": "band gap", "method": {"name": "HSE06, without phonons or spin–orbit coupling", "program": "our DFT code", "known_error": "In our tests on 44 magnetic insulators of 3d metals, HSE06 missed the measured gap, mostly an edge of absorption, by 0.7 eV on average, and was usually too wide."}, "notes": ["The least direct gap is taken within one spin.", "An atomic sphere holds only a third to three quarters of a 4d or 5d ion's spin.", "Coordinates of k are in the reciprocal axes of the conventional cell.", "The remaining notes are on the crystal's structure and ground state.", "In r²SCAN+U, our DFT code puts Mo₂O₃, of which our lists have no measured sample, 0.2 eV per Mo below a mixture of Mo and MoO₂, with the metal at its fitted energy. VASP, whose U acts on other orbitals, puts it 0.1 eV above. So the energy of a reaction in which trivalent Mo changes its valence is unsure by a few tenths of an eV per Mo, which can bear on the energy above the hull.", "The gap in r²SCAN+U may be too narrow, but a U on Mo or W can also open a gap in a crystal that is really a metal.", "r²SCAN+U can choose the wrong magnetic order, or give one to a crystal that really has none.", "A U can give moments to a compound with one d electron that really has none, as it does the metal SrVO₃, and VO₂, whose ions really pair.", "With a U, an order of the d orbitals can distort a crystal far more than it really does."], "caution": "Some of these results are doubtful; see the notes after them.", "values": {"band_gap_eV": 0.61, "gap_type": "between opposite spins", "valence_top_at": "zone-boundary point k = (0, 1, 0)", "conduction_bottom_at": "zone-boundary point k = (0, 0, 0.5)", "least_direct_gap_eV": 1.02, "least_direct_gap_at": "zone-boundary point k = (0, 1, 0)", "sizes_of_the_largest_moments_within_atomic_spheres_μB": {"V": 0.9, "Mo": 0.87}}, "structure": {"cell": {"a": 7.825, "b": 7.863, "c": 7.92}, "sites": [["Sr", "8m", 0.25, 0.25, 0.2505], ["V", "2a", 0, 0, 0], ["V", "2d", 0, 0, 0.5], ["Mo", "2b", 0.5, 0, 0], ["Mo", "2c", 0.5, 0, 0.5], ["O", "4g", 0.2371, 0, 0], ["O", "4h", 0.2475, 0, 0.5], ["O", "4i", 0, 0.2484, 0], ["O", "4j", 0, 0.2484, 0.5], ["O", "4k", 0, 0, 0.2566], ["O", "4l", 0, 0.5, 0.2461]], "relaxed_in": "r²SCAN+U (U = 1 eV on V and 2.7 eV on Mo)", "starting_structure": "a calculated one from the Materials Project"}, "ground_state": {"method": "r²SCAN+U", "program": "our DFT code", "energy_above_hull_meV_per_atom": 16, "band_gap_eV": 0.36, "magnetic_order": "ferrimagnetic", "kind_of_order_is_decided_in_this_method": false}, "notes_on_the_results": {"notes": ["The valence top is in the spin of the negative moments, and the conduction bottom in the other.", "HSE06 can hold up moments and open a false gap in a compound of a 4d or 5d metal that is really a metal, as many ruthenates and molybdates are.", "The remaining notes are on the crystal's structure and ground state.", "The crystal's structure is within 0.1 Å of space group P4/mmm.", "The crystal's relaxation began in space group P4/mmm with 20 atoms in the primitive cell, and didn't keep that symmetry.", "Another structure of this formula, one built by analogy with a form of Sr₂MnMoO₆, in space group I4/m, lies 8 meV per atom below the crystal.", "The lowest calculated mixture of competing phases rests on the fitted energy of Mo, with which that metal's compounds are usually off by 0.1 eV for each of its atoms, and seldom by over 0.3. Alloys and other metal-rich compounds of Mo are left out in r²SCAN+U, and one of them might lower the mixture.", "The magnetic order is undecided, since the states that were compared may fill their orbitals differently."]}, "run_times": {"this_property": ["Our DFT code, HSE06 single point with band energies, 2 runs (20 atoms, 32 k-points, bands at 3 k-points, spin-polarised): 53 s each on 16 vCPUs (AMD EPYC).", "Our DFT code, PBEsol+U single point, 5 runs (20 atoms, 16 k-points, spin-polarised): 11 to 16 s each on 4 vCPUs (AMD EPYC), summing to 63 s.", "Our DFT code, PBEsol+U search for the lowest filling of the orbitals (20 atoms, 16 k-points, spin-polarised, light settings): 1.9 min on 4 vCPUs (AMD EPYC).", "Together these used 40 vCPU-minutes."]}}